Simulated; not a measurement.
{"material": "amorphous SiO₂/largely crystalline HfO₂ with an oxide layer of 50% Ba and 50% Bi", "family": "dipole layers between amorphous silica and largely crystalline hafnia", "design": {"dopant": "Ba", "codopant": "Bi", "share": 50}, "added_cations_1e14_per_cm2": {"Ba": 3.63, "Bi": 3.63}, "method": "Learned potentials made this structure. NEP89 quenched the two films, and PET-MAD relaxed them, and then, with every mass set to 25 u, melted the middle of the stack at 5000 K, held it at 3200 K for 4.5 ps, cooled it to 1400 K in 9 ps and then to 100 K, and relaxed it. r²SCAN at 500 eV (PAW, Γ point, dipole correction) then relaxed it for up to 12 steps, towards 0.12 eV/Å. Atoms tagged 0 stayed where the potentials put them, and those tagged 2 moved as one body. The undoped stacks' and crystalline oxides' values were calculated beforehand in the DFT code, with the same PAW files. A threshold shift is the vacuum step of a blank, which is the same stack with a layer of HfO₂, less this stack's.", "check_against_measurements": "This method missed its check: for six elements, differences between mean shifts were 0.32 V off, where 0.25 was allowed and predicting no change gives 0.44. That supports a large change's direction, and not its size. The other quantities are unchecked. No measured shift was compared for Ba. No measured shift was compared for Bi.", "limits": "There is no silicon channel, gate metal or fixed charge, and the layer was put at the interface by hand. The potentials have no explicit long-range electrostatics. PET-MAD's energies favour large dipoles more than r²SCAN's do, so it probably exaggerates differences between layers. The slab's free faces can set its gap. The melt's height is fixed by an assumed volume for each oxide, which the added thickness mostly repeats.", "note": "This is one small glass. Its step scatters from glass to glass by 0.6 to 1.2 V, depending on the layer, so only the mean of many is a prediction. A state's shares are as the DFT code divides it among the atoms, and another division would give other shares.", "zero_of_the_shifts": "The blank only adds HfO₂ to HfO₂, which should shift nothing, yet its vacuum step lies 0.26 ± 0.05 V from that of the stack with no layer, for an unknown cause. So the zero of these shifts is unsure by about that much, and those from the blank were mostly more negative than the measured ones.", "threshold_shift_of_all_cells_V": {"mean": -1.156, "standard_error": 0.077, "cells": 127, "mean_from_the_stack_with_no_layer": -0.893}, "r2SCAN": {"vacuum_step_hafnia_less_silica_eV": -0.383, "slab_gap_eV": 3.314, "highest_filled_state_shares": {"O": 0.8, "Si": 0.02, "Hf": 0.03, "Ba": 0.0, "Bi": 0.15}, "lowest_empty_state_shares": {"O": 0.44, "Si": 0.01, "Hf": 0.05, "Ba": 0.04, "Bi": 0.46}, "threshold_shift_V": -1.442, "largest_force_left_eV_per_angstrom": 0.31, "dopants": {"Ba": {"effective_coordination_number": 5.35, "oxygen_bond_angstrom": 2.674, "share_of_its_oxygens_on_Si": 0.53, "share_of_its_oxygens_on_Hf": 0.47}, "Bi": {"effective_coordination_number": 3.38, "oxygen_bond_angstrom": 2.156, "share_of_its_oxygens_on_Si": 0.23, "share_of_its_oxygens_on_Hf": 0.77}}, "Si_O_Si_bridges": 44, "oxygens_on_one_Si": 8, "O_O_bonds": 0}, "structure_from_the_learned_potentials": {"cell_angstrom": [10.5, 10.5, 30.0], "elements": "O Si O O O O O O Si Si O O O Si O O O Si O O Si O O O Si Si O Si Si Si Si O O O O O O Si Si O Si O Si O O O O O Si Si O O O Si O O O Si O O Si O Si O O Si Si O O O O O Hf O O O Hf O O O O O O O O O Hf O Hf O O O O O O O Hf O O O O O Hf O Hf O O O Hf O Hf Hf Hf O O O Hf O Hf Hf O O O Hf Hf O Hf O Hf O O Hf O O O Hf O Hf Hf Hf O Hf O O Ba Ba Ba Bi O O O O Ba O O O O Bi Bi O Bi O", "tags": "110000110001111101010001101100011000100010010101110001001001010101101000212111222211222212122122111221111212222212121111211221222122111112122111111111111111111111", "positions_angstrom": [[9.121, 3.196, 12.152], [0.76, 1.202, 9.586], [7.84, 9.416, 5.949], [8.157, 5.403, 7.739], [1.144, 0.239, 6.196], [3.814, 4.537, 5.937], [4.785, 0.754, 14.798], [7.198, 0.866, 9.654], [5.002, 1.686, 6.472], [2.759, 5.348, 6.899], [5.724, 2.92, 5.726], [3.887, 1.724, 12.37], [4.958, 10.485, 10.553], [3.526, 1.354, 13.907], [6.865, 4.454, 11.746], [6.323, 6.909, 12.146], [7.448, 3.324, 9.247], [8.457, 4.667, 11.904], [1.737, 1.59, 8.318], [2.428, 0.125, 13.554], [8.158, 5.497, 6.111], [0.932, 2.723, 5.998], [3.029, 6.828, 6.318], [9.09, 5.001, 10.235], [10.131, 8.447, 12.067], [9.995, 9.21, 9.002], [10.025, 8.453, 10.416], [0.206, 3.053, 11.863], [6.322, 9.556, 6.515], [4.019, 7.942, 6.933], [8.679, 4.283, 8.789], [5.022, 5.634, 10.326], [8.584, 8.332, 12.583], [1.177, 5.092, 6.798], [6.14, 9.698, 8.133], [0.122, 8.522, 5.953], [0.038, 9.893, 12.684], [4.744, 5.787, 8.795], [5.435, 4.437, 6.18], [9.903, 0.354, 9.051], [5.61, 5.473, 11.881], [5.652, 0.36, 5.855], [0.051, 3.935, 6.576], [4.478, 5.153, 12.914], [9.838, 3.474, 7.971], [5.307, 2.565, 10.455], [8.956, 8.503, 7.989], [1.532, 0.362, 10.791], [1.266, 0.41, 12.433], [6.353, 2.203, 9.292], [4.578, 7.365, 8.37], [5.369, 8.294, 6.102], [9.338, 4.465, 5.622], [7.004, 8.332, 12.153], [8.583, 6.984, 5.711], [2.973, 9.179, 6.843], [0.325, 2.574, 10.291], [1.333, 9.26, 6.8], [5.412, 1.902, 8.017], [1.081, 4.353, 12.074], [9.041, 8.372, 6.367], [2.991, 2.603, 14.714], [1.845, 1.586, 6.698], [6.996, 8.886, 10.612], [5.596, 4.886, 7.742], [5.171, 1.344, 11.509], [6.293, 10.023, 9.718], [3.397, 1.702, 6.289], [0.659, 7.349, 12.527], [3.217, 5.222, 8.482], [0.969, 8.95, 8.356], [6.674, 5.241, 5.482], [6.398, 7.617, 24.092], [1.164, 9.394, 20.695], [10.355, 5.879, 24.466], [1.42, 7.382, 19.118], [7.684, 9.44, 18.487], [9.116, 2.339, 20.776], [2.297, 9.375, 24.513], [5.102, 9.366, 24.462], [2.615, 4.12, 22.689], [10.396, 4.13, 22.502], [3.961, 9.224, 20.871], [7.829, 2.615, 16.874], [2.297, 5.869, 24.507], [7.871, 0.62, 22.701], [6.397, 0.618, 24.089], [7.543, 9.371, 24.518], [10.44, 3.933, 20.412], [10.402, 0.622, 22.505], [2.582, 2.191, 17.342], [10.347, 2.382, 24.456], [2.621, 0.62, 22.698], [2.979, 9.415, 17.129], [5.152, 7.612, 22.504], [7.874, 7.625, 22.708], [2.612, 9.284, 19.262], [3.978, 2.534, 20.894], [1.155, 5.468, 16.792], [5.144, 4.116, 22.496], [2.291, 2.374, 24.508], [1.578, 4.442, 19.433], [5.318, 0.582, 20.329], [9.162, 9.392, 20.889], [2.724, 2.562, 19.296], [10.404, 7.636, 22.513], [6.706, 4.185, 18.786], [7.868, 4.126, 22.696], [3.735, 5.869, 22.979], [7.538, 2.371, 24.507], [8.986, 5.875, 22.992], [1.147, 4.123, 24.085], [2.431, 5.829, 18.175], [5.15, 0.613, 22.501], [8.97, 0.557, 18.805], [5.1, 5.862, 24.458], [5.3, 7.524, 20.361], [3.892, 6.027, 16.62], [10.358, 7.783, 20.366], [7.88, 5.928, 18.922], [5.096, 2.37, 24.454], [6.635, 5.95, 20.589], [3.64, 0.636, 19.246], [1.153, 7.625, 24.096], [1.148, 0.624, 24.09], [4.064, 5.878, 20.858], [3.737, 9.37, 22.984], [7.543, 5.868, 24.516], [8.981, 2.375, 22.982], [8.992, 7.772, 18.849], [10.353, 9.383, 24.476], [3.732, 2.37, 22.978], [6.41, 2.341, 20.507], [6.414, 0.746, 18.53], [1.072, 0.111, 18.566], [7.743, 2.283, 18.939], [9.324, 3.961, 18.712], [6.393, 4.119, 24.084], [10.388, 0.502, 20.299], [8.99, 9.375, 22.996], [2.622, 7.622, 22.7], [5.338, 4.217, 20.362], [1.102, 2.179, 20.431], [9.476, 5.845, 20.672], [2.354, 5.089, 14.22], [1.208, 6.062, 10.389], [8.938, 7.309, 15.064], [9.443, 3.952, 16.561], [6.473, 1.2, 12.439], [0.728, 1.869, 12.83], [6.301, 9.08, 13.407], [3.929, 7.665, 18.766], [5.026, 3.328, 16.5], [6.439, 7.341, 18.427], [3.994, 4.121, 18.755], [8.855, 5.646, 13.075], [8.262, 5.638, 16.867], [1.688, 0.494, 16.579], [6.798, 0.376, 14.324], [7.481, 9.205, 16.579], [4.847, 7.895, 16.844], [6.4, 9.306, 20.167]]}, "structure_after_r2SCAN": {"cell_angstrom": [10.5, 10.5, 30.0], "elements": "O Si O O O O O O Si Si O O O Si O O O Si O O Si O O O Si Si O Si Si Si Si O O O O O O Si Si O Si O Si O O O O O Si Si O O O Si O O O Si O O Si O Si O O Si Si O O O O O Hf O O O Hf O O O O O O O O O Hf O Hf O O O O O O O Hf O O O O O Hf O Hf O O O Hf O Hf Hf Hf O O O Hf O Hf Hf O O O Hf Hf O Hf O Hf O O Hf O O O Hf O Hf Hf Hf O Hf O O Ba Ba Ba Bi O O O O Ba O O O O Bi Bi O Bi O", "tags": "110000110001111101010001101100011000100010010101110001001001010101101000212111222211222212122122111221111212222212121111211221222122111112122111111111111111111111", "positions_angstrom": [[9.069, 3.159, 12.066], [0.754, 1.179, 9.55], [7.84, 9.416, 5.949], [8.157, 5.403, 7.739], [1.144, 0.239, 6.196], [3.814, 4.537, 5.937], [4.626, 0.539, 14.761], [7.212, 0.88, 9.65], [5.002, 1.686, 6.472], [2.759, 5.348, 6.899], [5.724, 2.92, 5.726], [3.729, 1.47, 12.297], [5.004, 10.437, 10.543], [3.461, 1.275, 13.904], [6.82, 4.374, 11.796], [6.449, 6.844, 12.002], [7.448, 3.324, 9.247], [8.417, 4.641, 11.861], [1.737, 1.59, 8.318], [2.209, 0.14, 13.645], [8.158, 5.497, 6.111], [0.932, 2.723, 5.998], [3.029, 6.828, 6.318], [9.047, 5.026, 10.224], [10.073, 8.466, 12.058], [9.995, 9.21, 9.002], [9.996, 8.435, 10.399], [0.13, 3.049, 11.7], [6.322, 9.556, 6.515], [4.019, 7.942, 6.933], [8.679, 4.283, 8.789], [5.02, 5.598, 10.318], [8.544, 8.344, 12.607], [1.177, 5.092, 6.798], [6.14, 9.698, 8.133], [0.122, 8.522, 5.953], [-0.03, 9.954, 12.566], [4.744, 5.787, 8.795], [5.435, 4.437, 6.18], [9.903, 0.354, 9.051], [5.615, 5.469, 11.864], [5.652, 0.36, 5.855], [0.051, 3.935, 6.576], [4.481, 5.26, 12.932], [9.838, 3.474, 7.971], [5.245, 2.521, 10.452], [8.956, 8.503, 7.989], [1.545, 0.357, 10.739], [1.225, 0.454, 12.359], [6.335, 2.205, 9.316], [4.578, 7.365, 8.37], [5.369, 8.294, 6.102], [9.338, 4.465, 5.622], [6.984, 8.332, 12.064], [8.583, 6.984, 5.711], [2.973, 9.179, 6.843], [0.224, 2.53, 10.18], [1.333, 9.26, 6.8], [5.412, 1.902, 8.017], [0.964, 4.376, 11.77], [9.041, 8.372, 6.367], [3.059, 2.67, 14.525], [1.845, 1.586, 6.698], [7.09, 8.848, 10.503], [5.596, 4.886, 7.742], [5.123, 1.294, 11.529], [6.334, 10.022, 9.712], [3.397, 1.702, 6.289], [0.625, 7.38, 12.495], [3.217, 5.222, 8.482], [0.969, 8.95, 8.356], [6.674, 5.241, 5.482], [5.527, 7.353, 23.171], [0.373, 9.146, 19.933], [9.483, 5.615, 23.544], [0.761, 7.095, 18.425], [6.999, 9.189, 17.928], [8.326, 2.095, 19.897], [1.425, 9.111, 23.591], [4.23, 9.102, 23.54], [1.744, 3.855, 21.767], [9.524, 3.866, 21.581], [3.136, 9.054, 19.979], [7.239, 2.371, 16.031], [1.426, 5.605, 23.585], [7.0, 0.356, 21.78], [5.526, 0.354, 23.167], [6.672, 9.107, 23.597], [9.735, 3.651, 19.528], [9.53, 0.358, 21.584], [0.994, 1.86, 16.432], [9.476, 2.118, 23.535], [1.75, 0.356, 21.776], [2.038, 9.026, 16.235], [4.28, 7.348, 21.582], [7.002, 7.36, 21.786], [1.784, 9.013, 18.417], [3.112, 2.244, 19.92], [0.6, 5.435, 16.119], [4.273, 3.852, 21.574], [1.42, 2.11, 23.586], [0.883, 4.2, 18.602], [4.43, 0.374, 19.416], [8.302, 9.101, 19.883], [1.92, 2.314, 18.181], [9.532, 7.372, 21.591], [5.977, 3.941, 17.937], [6.996, 3.862, 21.774], [2.864, 5.605, 22.058], [6.667, 2.107, 23.586], [8.114, 5.61, 22.07], [0.276, 3.859, 23.164], [1.931, 5.634, 17.514], [4.279, 0.349, 21.579], [8.22, 0.375, 17.949], [4.229, 5.598, 23.536], [4.547, 7.29, 19.496], [3.36, 5.994, 15.904], [9.631, 7.513, 19.502], [7.158, 5.658, 18.146], [4.225, 2.106, 23.533], [5.811, 5.664, 19.744], [2.808, 0.392, 18.176], [0.282, 7.36, 23.174], [0.276, 0.359, 23.169], [3.194, 5.623, 19.842], [2.865, 9.106, 22.063], [6.672, 5.604, 23.595], [8.11, 2.111, 22.061], [8.356, 7.443, 17.912], [9.482, 9.118, 23.555], [2.86, 2.106, 22.056], [5.586, 2.111, 19.646], [5.699, 0.442, 17.763], [0.094, -0.496, 17.696], [6.977, 2.04, 18.139], [8.597, 3.715, 17.887], [5.522, 3.855, 23.162], [9.622, 0.242, 19.424], [8.118, 9.111, 22.075], [1.75, 7.358, 21.779], [4.503, 3.932, 19.435], [0.331, 1.881, 19.396], [8.666, 5.584, 19.789], [1.933, 5.048, 13.946], [1.178, 6.193, 10.27], [8.988, 7.194, 15.123], [8.882, 3.698, 15.757], [6.346, 1.343, 12.537], [0.708, 1.934, 12.716], [6.075, 9.123, 13.094], [3.219, 7.526, 17.924], [5.116, 3.938, 15.358], [5.753, 7.162, 17.663], [3.259, 3.822, 17.723], [8.887, 5.55, 13.06], [7.594, 5.342, 16.082], [0.562, -0.01, 15.694], [6.686, 0.209, 14.397], [6.967, 9.017, 15.967], [4.115, 7.932, 16.014], [5.582, 9.083, 19.452]]}, "run_times": ["melt and quench of 2 cells with the learned potential PET-MAD, 64 runs (162 atoms): 2,281 to 5,493 s each on 4 vCPUs (AMD EPYC, Intel Xeon).", "r²SCAN relaxation, 128 runs (162 atoms): 98 to 1,058 s each on 16 vCPUs (AMD EPYC, Intel Xeon).", "HSE06 single point, 4 runs (162 atoms): 398 to 1,083 s each on 16 vCPUs (AMD EPYC, Intel Xeon)."]}